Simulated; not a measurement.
{"formula": "Co5In", "space_group": "Cmmm", "property": "electric field gradients and quadrupole couplings", "method": {"name": "r²SCAN", "program": "dft", "known_error": "In our tests on 74 crystals, none a known magnet or with a U, 83 quadrupole couplings lay typically 10% from the measured ones, but small ones can be far off, and in four salts with nearly degenerate d orbitals Fe's Mössbauer splittings were mostly 1.6 to 3 times too large."}, "notes": ["The gradients are for atoms at rest. Vzz is the tensor's principal value of largest size. A coupling is the size of eQVzz/h, for the isotope's tabulated quadrupole moment Q (Stone, IAEA, INDC(NDS)-0833, 2021). A site's number counts its element's sites in the structure's order.", "Spin–orbit coupling is left out, which can move the gradients at and beside In. In our tests it moved some heavy elements' by next to nothing, and Bi's in Bi₂Se₃ by over half.", "The gradients are those of the magnetic state, whose order, uneven filling of the orbitals or slight distortion can give a site a gradient or an asymmetry that the structure's symmetry forbids. Where it makes a site's atoms differ, the largest is given. An NQR line leaves out the hyperfine field of that order, which would split it.", "The remaining notes are on the crystal's structure and ground state.", "r²SCAN puts the magnetic metals Cr, Fe and Co too low in energy beside many of their compounds, so one that has been made can seem unstable, most of all where that element is among its competing phases.", "r²SCAN can give a metal moments that are too large, or that the real one lacks, and can choose the wrong order."], "caution": "Some of these results are doubtful; see the notes after them.", "values": {"sites": {"Co1": {"Vzz_1e21_V_per_m2": -2.39, "asymmetry": 0.06, "isotope": "59Co", "quadrupole_coupling_size_MHz": 24.3, "highest_NQR_line_MHz": 5.21}, "Co2": {"Vzz_1e21_V_per_m2": 0.2, "asymmetry": 0.99, "isotope": "59Co", "quadrupole_coupling_size_MHz": 2.02, "highest_NQR_line_MHz": 0.388}, "Co3": {"Vzz_1e21_V_per_m2": -0.89, "asymmetry": 0.71, "isotope": "59Co", "quadrupole_coupling_size_MHz": 9.05, "highest_NQR_line_MHz": 1.84}, "In": {"Vzz_1e21_V_per_m2": 0.63, "asymmetry": 0.27, "Vzz_axis": "along c", "isotope": "115In", "quadrupole_coupling_size_MHz": 11.8, "highest_NQR_line_MHz": 1.96}}}, "structure": {"cell": {"a": 4.058, "b": 9.183, "c": 4.048}, "sites": [["Co", "2a", 0, 0, 0], ["Co", "4i", 0, 0.3172, 0], ["Co", "4j", 0, 0.1799, 0.5], ["In", "2c", 0.5, 0, 0.5]], "relaxed_in": "r²SCAN", "starting_structure": "a calculated one from the Alexandria database"}, "ground_state": {"method": "r²SCAN", "program": "dft", "energy_above_hull_meV_per_atom": 138, "magnetic_order": "ferromagnetic"}, "notes_on_the_results": {"notes": ["At In, a coarser mesh of k-points changes the gradient by 15%.", "By Löwdin's projections, In's p orbital along the axis of Vzz holds 1.02 electrons, and the two across it 1.01 each on average. These counts move charge from anions to cations, so they compare only between sites with like neighbours, and to about 0.03 electron. In our tests an imbalance of under 0.2 electron followed the gradient poorly.", "At Co1, Co2 and Co3, a coarser mesh of k-points may change the gradient by up to a quarter, or by 0.04 × 10²¹ V/m² where it is small.", "Where the asymmetry is near 1, Vzz's sign and axis say little.", "The remaining notes are on the crystal's structure and ground state.", "The crystal's relaxation moved far from the starting structure."]}, "run_times": {"this_property": ["r²SCAN single point with electric field gradients, 2 runs (6 atoms, spin-polarised): 51 s (2,352 k-points) and 91 s (5,400 k-points) on 16 vCPUs (Intel Xeon).", "r²SCAN single point (6 atoms, 1,152 k-points, spin-polarised): 2.1 min on 4 vCPUs (Intel Xeon).", "Together these used 46 vCPU-minutes."]}}